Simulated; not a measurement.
{"formula": "CsKAuF6", "space_group": "Cm", "property": "band gap", "method": {"name": "HSE06, without phonons or spin–orbit coupling, but for the values that name the coupling", "program": "dft", "known_error": "We have no test on such magnets, and in our tests on 44 magnetic insulators of 3d metals HSE06 missed the measured gap by 0.7 eV on average."}, "notes": ["Whether the gap is direct is judged in the zone of the magnetic cell, which is twice as large as the crystal's primitive cell and folds its bands.", "That is with the moments along c, and is only an estimate, since a magnet's band edges may be other states in the two methods.", "The remaining notes are on the crystal's structure and ground state.", "r²SCAN can choose the wrong magnetic order, or give one to a crystal that really has none."], "values": {"band_gap_eV": 2.62, "gap_type": "direct", "least_direct_gap_eV": 2.62, "band_gap_with_spin_orbit_eV": 2.57, "sizes_of_the_largest_moments_within_atomic_spheres_μB": {"Au": 0.4, "F": 0.23}}, "structure": {"cell": {"a": 10.894, "b": 5.964, "c": 4.864, "beta": 89.97}, "sites": [["Cs", "2a", 0, 0, 0], ["K", "2a", 0.3467, 0, 0.5536], ["Au", "2a", 0.671, 0, 0.2934], ["F", "2a", 0.4931, 0, 0.0862], ["F", "2a", 0.8414, 0, 0.5172], ["F", "4b", 0.0998, 0.2662, 0.5204], ["F", "4b", 0.2446, 0.2629, 0.0736]], "relaxed_in": "r²SCAN", "starting_structure": "a calculated one from the Alexandria database"}, "ground_state": {"method": "r²SCAN", "program": "dft", "energy_above_hull_meV_per_atom": 21, "band_gap_eV": 1.22, "band_gap_with_spin_orbit_eV": 1.18, "magnetic_order": "antiferromagnetic"}, "notes_on_the_results": {"notes": ["The gap with spin–orbit coupling is HSE06's, less the 0.05 eV that the coupling takes from the gap in r²SCAN on this structure."]}, "run_times": {"this_property": ["HSE06 single point with band energies (18 atoms, 30 k-points, bands at 5 k-points, spin-polarised): 2.8 min on 16 vCPUs (Intel Xeon)."]}}